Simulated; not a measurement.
{"formula": "Tm2ReC2", "space_group": "Pnma", "property": "optical response and colour of a metal", "method": {"name": "r²SCAN", "program": "our DFT code", "known_error": "In our tests on 21 metals, its reflectance near 633 nm missed the measured one by 4 percentage points in the median, but by 19 to 28 in copper, TiN and AuAl₂, and in an earlier test by 38 in VN."}, "notes": ["The spectrum is that of independent particles, without local fields or spin–orbit coupling. The free electrons' damping isn't calculated, but taken as 0.1 eV. The transitions between bands are smeared by 0.1 eV, and their lifetimes, which would smooth peaks and dips, are left out.", "A reflectance is a flat surface's at normal incidence, and the colour is that of its mirror reflection in daylight. They and ε are means over polarisations. The film is free-standing and has that mean ε, and the sunlight is AM1.5G. The sphere is far smaller than the wavelength, and a value for a range is a mean over photon energy. The dip is the lowest clear local minimum from 390 to 750 nm, and its place is only rough.", "The 4f electrons of Tm are held in the core, so every transition from or to them is missing.", "The lowest plasmon is taken as the first energy at which ε₁ rises through zero with an ε₂ under 2, or under 5 if that zero is sharp. The strongest peak of energy loss can lie far higher. Over 8 eV ε₁ often grazes zero, so the plasmon can be many eV wide, and another zero could have counted. Its energy hasn't been tested against measurement.", "The remaining notes are on the crystal's structure and ground state.", "Tm is calculated as trivalent, with its 4f electrons held in the core, so their moment and levels are left out. Its PAW file is pslibrary's, regenerated with an added f projector that was set by agreement with VASP.", "The ground state's values with spin–orbit coupling are our DFT code's without it, plus the changes that VASP finds in r²SCAN, since our DFT code can't add it with our PAW files that hold 4f electrons in the core."], "values": {"unscreened_plasma_energy_of_free_electrons_eV": 2.74, "least_unscreened_plasma_energy_over_polarisations_eV": 2.34, "polarisation_of_plasmon_and_onset": "along b", "lowest_plasmon_eV": 18.14, "interband_onset_eV": null, "reflectance_percent": {"450 nm": 43, "550 nm": 42, "633 nm": 43, "650 nm": 43}, "permittivity_at_633_nm": {"ε1": 6.4, "ε2": 14}, "dip_in_reflectance": {"wavelength_nm": 480, "reflectance_percent": 40}, "interband_ε2": {"0.5 eV": 23, "0.75 eV": 18, "1 eV": 15, "1.25 eV": 14, "1.5 eV": 18, "2 eV": 14, "3 eV": 12, "5 eV": 6.6}, "colour_CIELAB": {"L*": 71, "a*": 2, "b*": -1, "C*": 2}, "sunlight_absorbed_by_an_opaque_piece_percent": 54, "daylight_through_a_10_nm_film_percent": 32, "width_of_hyperbolic_range_eV": 0.0, "absorption_of_a_small_sphere_in_water_um2_per_um3": {"400 to 700 nm": 14, "700 to 1350 nm": 6.6}, "mean_interband_ε2_from_800_to_2500_nm": 17}, "structure": {"cell": {"a": 6.48, "b": 5.009, "c": 9.709}, "sites": [["Tm", "4c", 0.0354, 0.25, 0.2168], ["Tm", "4c", 0.1772, 0.25, 0.5577], ["Re", "4c", 0.2174, 0.25, 0.8684], ["C", "4c", 0.3251, 0.25, 0.0521], ["C", "4c", 0.4494, 0.25, 0.7409]], "relaxed_in": "r²SCAN", "starting_structure": "a calculated one from the Materials Project"}, "ground_state": {"method": "r²SCAN", "program": "our DFT code", "energy_above_hull_meV_per_atom": 0, "magnetic_order_without_4f_moments": "none"}, "notes_on_the_results": {"notes": ["The free electrons' plasma energy is 2.74 eV (2.9 along a, 2.9 along b and 2.3 along c). The plasmon is given for light polarised along b, where the crystal conducts best. That polarisation's ε₁ first rises through zero at 1.38 eV, but with an ε₂ of 8.7 that is too damped to count as a plasmon. The lowest zero that is sharp, or has little loss, is the plasmon at 18.14 eV.", "Up to 8 eV, the mean ε₂ of the transitions between bands has a local peak of 18 at 1.5 eV. For light polarised along b, the ε₂ of the transitions between bands is already over 1 at 0.3 eV, the lowest energy that is looked at, so no onset is given. A clear window, in which it stays under 1 just above the plasmon, is looked for only where the plasmon lies under 5 eV.", "At 633 nm, depending on the polarisation, it reflects 46% along a, 37% along b and 46% along c, a contrast of 10 points by the unrounded values.", "The absorption of a small sphere of it in water has no strong, clear peak between 0.5 and 5 eV, but rises to 49 μm² per μm³ by 5 eV. The sphere's plasmon needs ε₁ near −3.5 and a small ε₂.", "From 6.63 eV to 8 eV, the highest that is looked at, ε₁ is negative for one polarisation and positive for another, and that is the widest of several such stretches. But to count as hyperbolic it has to be larger in size than ε₂ in both, and no such range is 0.05 eV wide. Within that stretch it comes nearest at 7.64 eV, where ε is −0.26 + 5.7i along a, 1.0 + 4.8i along b and −0.65 + 5.1i along c."]}, "run_times": {"this_property": ["Our DFT code, r²SCAN single point with independent-particle optics (20 atoms, 210 k-points, 155 empty bands): 43 min on 16 vCPUs (AMD EPYC)."]}}